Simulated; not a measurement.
{"formula": "C13H11Cl2NO2S", "space_group": "P-1", "property": "orbital make-up of the electronic states", "method": {"name": "r²SCAN+rVV10, with Löwdin's projections of the states", "program": "our DFT code", "known_error": "In our tests on 61 crystals, our DFT code and VASP agreed within 0.05 eV on a centre and 1 point on a share nine times in ten, but another choice of orbitals often changes a share by 10 to 60% of itself, and typically moves a centre by 0.1 eV, or by 0.3 for an early metal's d and 0.7 for a metal's p."}, "notes": ["Our DFT code projects the states on free atoms' orbitals, made orthogonal by Löwdin's method, and our own script averages over energy, so counts and shares are approximate.", "A shell's centre is the mean energy of the middle 80% of its filled states, over all its element's atoms, and its marks are the means around their 10% and 90% points. Its count includes its share of the bonds, so a formally empty shell has one too.", "Energies are from the valence-band top, and states are counted down to −12 eV. A shell may have gaps between its marks, so its centre is a mean and needn't be a level. Weight in a distant band can pull a mark far out, and the centre too.", "The shares of the highest filled and the lowest empty state are means over any states that are degenerate with them. Those within 0.3 eV can differ, since a flatter band nearby can outweigh that state.", "The rest of the states lies in shells that aren't named, such as most elements' outer s, or in no orbital, as between the atoms.", "The remaining notes are on the crystal's structure and ground state.", "In a crystal of molecules, the gap in r²SCAN+rVV10 was typically 35 to 45% narrower than by G₀W₀ in our tests."], "caution": "Some of these results are doubtful; see the notes after them.", "structure": {"cell": {"a": 8.004, "b": 7.899, "c": 10.635, "alpha": 94.51, "beta": 97.1, "gamma": 106.05}, "sites": [["C", "2i", 0.0503, 0.2869, 0.048], ["C", "2i", 0.0639, 0.4537, 0.2469], ["C", "2i", 0.1173, 0.5725, 0.7777], ["C", "2i", 0.13, 0.7408, 0.9769], ["C", "2i", 0.1501, 0.3852, 0.1594], ["C", "2i", 0.2188, 0.6708, 0.8912], ["C", "2i", 0.2581, 0.0948, 0.3566], ["C", "2i", 0.2682, 0.9278, 0.313], ["C", "2i", 0.4169, 0.9618, 0.6531], ["C", "2i", 0.4129, 0.7028, 0.9278], ["C", "2i", 0.4254, 0.7937, 0.6079], ["C", "2i", 0.4104, 0.2325, 0.3972], ["C", "2i", 0.431, 0.8984, 0.3088], ["H", "2i", 0.1386, 0.5268, 0.336], ["H", "2i", 0.1321, 0.1178, 0.3627], ["H", "2i", 0.1636, 0.6875, 0.5289], ["H", "2i", 0.1487, 0.8197, 0.284], ["H", "2i", 0.2036, 0.819, 0.0647], ["H", "2i", 0.2909, 0.4061, 0.1786], ["H", "2i", 0.4045, 0.3619, 0.4346], ["H", "2i", 0.4437, 0.5778, 0.9368], ["H", "2i", 0.4426, 0.7688, 0.2772], ["H", "2i", 0.4582, 0.7866, 0.0189], ["H", "2i", 0.4884, 0.7672, 0.8572], ["O", "2i", 0.074, 0.3535, 0.5724], ["O", "2i", 0.3697, 0.4491, 0.706], ["N", "2i", 0.2717, 0.6512, 0.5643], ["S", "2i", 0.2123, 0.4881, 0.6541], ["Cl", "2i", 0.1501, 0.1952, 0.9363], ["Cl", "2i", 0.2142, 0.9966, 0.6611]], "relaxed_in": "r²SCAN+rVV10", "starting_structure": "a measured one from the Crystallography Open Database"}, "values": {"filled_shells": {"C 2p": {"electrons_per_atom": 2.8, "centre_eV": -4.65, "lower_mark_eV": -9.2, "upper_mark_eV": -0.8}, "H 1s": {"electrons_per_atom": 0.7, "centre_eV": -5.51, "lower_mark_eV": -9.6, "upper_mark_eV": -3.1}, "O 2p": {"electrons_per_atom": 4.8, "centre_eV": -3.63, "lower_mark_eV": -7.2, "upper_mark_eV": -2.1}, "N 2p": {"electrons_per_atom": 3.9, "centre_eV": -5.32, "lower_mark_eV": -10.2, "upper_mark_eV": -1.1}, "S 3p": {"electrons_per_atom": 1.6, "centre_eV": -7.51, "lower_mark_eV": -10.5, "upper_mark_eV": -4.2}, "Cl 3p": {"electrons_per_atom": 5.1, "centre_eV": -3.05, "lower_mark_eV": -6.4, "upper_mark_eV": -1.2}}, "shares_within_0.3_eV_of_the_valence_band_top_percent": {"C 2p": 65, "Cl 3p": 18, "N 2p": 13, "H 1s": 1, "the rest": 2}, "shares_within_0.3_eV_of_the_conduction_band_bottom_percent": {"C 2p": 76, "S 3p": 5, "O 2p": 3, "Cl 3p": 3, "N 2p": 3, "H 1s": 2, "the rest": 8}, "shares_of_the_highest_filled_state_percent": {"C 2p": 63, "Cl 3p": 23, "N 2p": 11, "H 1s": 1, "the rest": 2}, "shares_of_the_lowest_empty_state_percent": {"C 2p": 75, "S 3p": 6, "O 2p": 3, "N 2p": 3, "Cl 3p": 3, "H 1s": 2, "the rest": 9}}, "ground_state": {"method": "r²SCAN+rVV10", "program": "our DFT code", "energy_above_hull_meV_per_atom": 275, "magnetic_order": "none"}, "notes_on_the_results": {"notes": ["What a shell has below the lowest energy that is counted, as in the 2s bands of N, O and F, is left out, so its count can be short. That limit may run through a band here, so the marks and centres of N 2p and S 3p may depend on it.", "The remaining notes are on the crystal's structure and ground state.", "Its volume ends 6% smaller than in the measured structure from which it began. The calculation leaves out thermal and zero-point expansion."]}, "run_times": {"this_property": ["Our DFT code, r²SCAN+rVV10 single point with density of states (60 atoms, 48 k-points, 384-point k-mesh for the density of states): 2.4 min on 16 vCPUs (AMD EPYC)."]}}